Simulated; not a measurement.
{"formula": "HfAs2O7", "space_group": "P2_1/c", "property": "point defect", "of": {"defect": "O vacancy", "site": ["O", "4e", 0.4621, 0.0665, 0.3649]}, "method": {"name": "HSE06 supercell at one k-point, with the atoms held where r²SCAN left them after a search in PBEsol, and corrected for its size", "program": "VASP 6.6.1, with our DFT code for the band gap and the permittivities, and pydefect 0.10.1 for the correction", "known_error": "Seven anion vacancies' levels were 0.5 eV from measured ones on average."}, "notes": ["VASP then ran HSE06 on three of the defect's structures and on the perfect cell, with the atoms held. Those are the states that were stable in r²SCAN or might become so, and the hybrid hasn't tested any other charge. The valence-band top is the perfect cell's highest level, moved by r²SCAN's step from its k-point to the true top, and the gap of 6.2 eV is HSE06's by our DFT code. These values leave out spin–orbit coupling, which hardly changes the ground state's gap.", "Only the nearest neighbours are listed, so longer bonds may be left out.", "The remaining notes are on the crystal's structure and ground state.", "The gap in r²SCAN is typically 20 to 30% too narrow, by our tests."], "caution": "Some of these results are doubtful; see the notes after them.", "values": {"host_band_gap_eV": 6.24, "stable_charges": [2, 0], "further_charges_may_be_stable": true, "transition_levels": [{"charges": "+2/0", "above_valence_band_eV": 2.17, "below_conduction_band_eV": 4.07}]}, "structure": {"cell": {"a": 5.423, "b": 13.27, "c": 10.186, "beta": 121.48}, "sites": [["Hf", "4e", 0.1314, 0.1531, 0.345], ["As", "4e", 0.2828, 0.6865, 0.5653], ["As", "4e", 0.3901, 0.0204, 0.69], ["O", "4e", 0.0191, 0.6768, 0.3828], ["O", "4e", 0.1395, 0.5282, 0.2186], ["O", "4e", 0.1822, 0.7457, 0.1666], ["O", "4e", 0.2676, 0.1197, 0.5729], ["O", "4e", 0.3294, 0.5623, 0.6314], ["O", "4e", 0.4036, 0.2233, 0.9112], ["O", "4e", 0.4621, 0.0665, 0.3649]], "relaxed_in": "r²SCAN", "starting_structure": "a guess, made by putting other elements into another crystal's structure, and relaxing or resizing it with learned potentials"}, "ground_state": {"method": "r²SCAN", "program": "our DFT code", "energy_above_hull_meV_per_atom": 0, "magnetic_order": "none"}, "notes_on_the_results": {"notes": ["Charges from +2 to 0 were calculated, in a supercell of 80 atoms whose images lie 10.2 Å apart. There, at one mean-value k-point, away from Γ, VASP relaxed ten defect structures with PBEsol, and then, with r²SCAN, the best at each charge that the defect held. A relaxation stops, often at its first step in the second functional, once it is predicted to gain under 4 meV more in the first or 8 meV in the second, and that gain is counted. One that runs out of steps may have up to 50 meV left. The size correction (after Kumagai and Oba) uses a static permittivity of 8.0 to 8.5 by axis. Of three sites it is on the one that is lowest at a charge of +2, by 0.11 and 1.12 eV in PBEsol. Its other charges were started only there, and on another site its levels may differ. Of the seven sites that O has, only three were calculated.", "As the Fermi level rises through the gap, the defect's charge goes from +2 to 0. (+2/0) lies 2.17 eV above the valence-band top and 4.07 eV below the conduction-band bottom. It takes more than one electron at once (negative U), and there the charge +1 lies 0.44 eV higher. No negative state was found to be stable in the gap.", "Counting from the valence-band top, the study from r²SCAN's energies, in the same gap, has (+2/0) at 2.08 eV.", "At a charge of +2, one As atom nearby moves 1.2 Å away from the site, and then has 4 O at 1.64 to 1.85 Å. At a charge of 0, its nearest As (at first 1.66 Å away) moves about 0.4 Å inwards.", "At a charge of +1, HSE06 leaves a force of 0.8 eV/Å, net of any in the perfect cell, on an atom of a localised state that misses being stable by 0.44 eV, so that state might gain up to some tenths of an eV by relaxing.", "No run was made at a negative charge, since the search stops where PBEsol shows no level of the defect's own for more electrons, so such a state isn't ruled out.", "HSE06 often makes so wide a gap too narrow, by a few tenths of an eV or, in the widest, by over 2 eV, so levels may lie further from one edge or both than is given, and one just inside the true gap may be missed."]}, "run_times": {"this_property": ["Our DFT code, r²SCAN single point (40 atoms, 24 k-points): 13 s on 16 vCPUs (AMD EPYC).", "Our DFT code, HSE06 single point (40 atoms, 12 k-points): 2.5 min on 32 vCPUs (AMD EPYC).", "Our DFT code, r²SCAN single point with band energies (40 atoms, 40 k-points, bands at 4 k-points): 18 s on 16 vCPUs (AMD EPYC).", "Our DFT code, r²SCAN DFPT Γ-point phonons, permittivity and Born charges with their ground state (40 atoms, 24 k-points, further k-points of its own for the field's response): 3.9 min on 16 vCPUs (AMD EPYC).", "pydefect, finite-size charge corrections, 10 runs: 2 to 3 s each on 4 vCPUs, summing to 25 s.", "Its runs, timed or not, include those on the perfect crystal, and the semilocal search for the defect's structures."]}}